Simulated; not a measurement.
{"formula": "LaPtGa", "space_group": "Pnma", "property": "vacancy", "of": {"defect": "Ga vacancy", "charge": 0}, "method": {"name": "r²SCAN supercell, relaxed in a fixed cell", "program": "our DFT code", "known_error": "In 25 pure metals the vacancy's energy was 0.3 eV from the measured one on average and up to 1.1 eV off; no alloy or metallic compound was checked, and of magnetic compounds only two oxides, whose O vacancies were 0.3 and 0.9 eV too high."}, "notes": ["It is in a supercell of 48 atoms that repeats every 10.7 Å.", "In the compound the chemical potential of Ga is at most its element's, and wherever it is lower, the vacancy costs less by as much.", "The values leave out spin–orbit coupling."], "caution": "Some of these results are doubtful; see the notes after them.", "values": {"formation_energy_with_its_atom_put_in_its_element_eV": 1.57, "the_same_with_no_atom_moved_eV": 1.99, "element_as": "α-Ga (space group Cmce)", "change_of_net_moment_muB": 0.0}, "structure": {"cell": {"a": 7.28, "b": 4.54, "c": 7.839}, "sites": [["La", "4c", 0.0244, 0.25, 0.1948], ["Pt", "4c", 0.2848, 0.25, 0.9002], ["Ga", "4c", 0.1623, 0.25, 0.5746]], "relaxed_in": "r²SCAN", "starting_structure": "a calculated one from the Materials Project"}, "ground_state": {"method": "r²SCAN", "program": "our DFT code", "energy_above_hull_meV_per_atom": 0, "magnetic_order": "none"}, "notes_on_the_results": {"notes": ["The energy with no atom moved is rough, since it adds the gain by relaxing as found on the relaxation's coarser k-points.", "Relaxing moves the nearest atoms: 4 Pt by 0.10 to 0.23 Å outwards; 3 La by 0.21 Å inwards on average.", "The final run's finer k-points raised the vacancy's energy by 0.08 eV, which is included. A learned potential (PET-OMat) gave DFT its first guess, and found no other low minimum by pushing the atoms around this vacancy.", "The remaining notes are on the crystal's structure and ground state.", "Only estimates put some other structures of this formula higher, so one may still be lower. They rest partly on a stored DFT result in ABINIT's r²SCAN, shifted by a fit to the scale of our DFT code's r²SCAN, and partly on a structure that a learned potential relaxed, and DFT didn't."]}, "run_times": {"this_property": ["The learned potential PET-OMat, relaxations of a supercell with a vacancy (47 atoms, 1 defect position): 35 s on 16 vCPUs (AMD EPYC).", "Our DFT code, r²SCAN relaxation in a fixed cell, 2 runs (16 k-points, 4 steps): 41 s (48 atoms) and 47 s (47 atoms) on 16 vCPUs (AMD EPYC).", "Our DFT code, r²SCAN single point, 5 runs: from 12 s (12 atoms, 512 k-points) to 2.6 min (47 atoms, 128 k-points) on 16 vCPUs (AMD EPYC), summing to 5.4 min.", "Our DFT code, r²SCAN single point (12 atoms, 64 k-points): 16 s on 4 vCPUs (AMD EPYC).", "Together these used 2.0 vCPU-hours.", "Its runs, timed or not, include those on the perfect crystal, but not any shared ones behind its element's energy."]}}